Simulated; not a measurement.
{"material": "R-3c InF₃(0001) on Pnma ScAlO₃(110)", "family": "junctions of semiconductors and insulators", "design": {"substrate": "ScAlO3", "film": "InF3", "fit": 1}, "method": "One abrupt interface between two stoichiometric slabs in vacuum, at 0 K, with the film strained to the substrate. Indices are on the axes of each space group's standard setting. Each crystal was relaxed beforehand in r²SCAN+rVV10 in VASP. The learned potential PET-MAD ranked its faces and endings, and with D3 chose the arrangement, and but for magnetic metals and some other magnets set the film's thinning and inner displacements and each slab's far face, which DFT holds as they are. r²SCAN+rVV10 in our DFT code (PAW, 480 eV, dipole correction) relaxed up to 6 Å on each side of the interface, and the same atoms of each slab alone, for up to three pairs of endings. The values are those of the pair with the highest work of separation less the cost of its two cuts, which is the potential's less what the bare slabs gain in DFT. Band edges are those of the unstrained bulk crystals in HSE06, plus any spin–orbit shift from r²SCAN in VASP, lined up by the atoms' potentials in each slab's middle, and followed to the interface along any field there.", "check_against_measurements": {"summary": "The valence offsets were compared with published measurements on 103 pairs, whatever face was measured, and the conduction offsets on 40, many of them derived from measured gaps. They were 0.91 and 0.93 eV off (root mean square). Half of the valence offsets were within 0.38 eV, but 19 missed by over 1 eV, and the worst by 3.9 eV. Sorted afterwards, those with a face that is said to be made neutral by a partly filled plane, or with a warning of a field, did no better than predicting no change, and those with a gap of over 6 eV were about 1.2 eV off. The work and the dipole are unchecked. About a fifth of the library was added after this comparison: most of its magnets, ordered alloys and semimetals, every crystal of over 24 atoms, and those with Pr, Nd or a noble gas.", "properties": {"valence offset": {"bar": "missed, with a mean error in a change of 0.92 eV, against a bar of 0.35 and 1.76 for predicting no change", "least_change_taken_as_resolved": "0.95 eV"}, "conduction offset": {"bar": "missed, with a mean error in a change of 0.70 eV, against a bar of 0.35 and 1.42 for predicting no change", "least_change_taken_as_resolved": "0.95 eV"}}}, "known_limit": "Our DFT code often warns that a k-mesh, which is shifted off Γ, lacks the crystal's symmetry. For 107 bulk crystals with that warning, the HSE06 gaps were within 0.1 eV of VASP's. Its effect on the slabs is untested.", "warnings": ["Nothing tests how far the two crystals would react in time, or whether this interface could be grown. Other faces, endings or oxygen contents can give very different values."], "caution": "Some of these results are doubtful; see the notes after them.", "substrate": {"formula": "ScAlO3", "space_group": "Pnma", "lattice_lengths_A": [5.224, 7.183, 4.926], "face": "(110)", "cells_in_the_ending": 1, "outer_planes_before_relaxing": "Sc, O₂ at 0.4 Å, O at 0.8 Å, Al₂ at 1.4 Å (the cut goes through a plane of ScO₄, and leaves it partly filled, with O₂)", "on_the_relaxed_bare_face": "each element's outermost atom lies at a depth of 0.0 Å for O, 0.2 Å for Sc and 1.3 Å for Al", "hse06_gap_eV": 6.54, "r2scan_rvv10_gap_without_spin_orbit_coupling_eV": 5.15, "spin_orbit_coupling_included": false, "bare_ionisation_energy_eV": 7.27, "bare_electron_affinity_eV": 0.73}, "film": {"formula": "InF3", "space_group": "R-3c", "lattice_lengths_A": [5.083, 5.083, 14.821], "face": "(0001)", "cells_in_the_ending": 2, "outer_planes_before_relaxing": "In, F₆ at 1.2 Å, In₂ at 2.5 Å", "on_the_relaxed_bare_face": "each element's outermost atom lies at a depth of 0.0 Å for F and 0.8 Å for In", "note": "The lattice lengths are the unstrained crystal's, and the bare levels the strained film's.", "hse06_gap_eV": 6.44, "r2scan_rvv10_gap_without_spin_orbit_coupling_eV": 5.04, "spin_orbit_coupling_included": true, "bare_ionisation_energy_eV": 11.13, "bare_electron_affinity_eV": 4.69}, "fit": "2 cells of InF₃(0001) on 1 of ScAlO₃(110), with [11-20] along [001], in 43.7 Å² and 154 atoms; the film is strained by +0.9% and −3.1% in the plane and +1.6% along its normal", "values": {"valence_offset_eV": -2.37, "conduction_offset_eV": -2.47, "work_of_separation_J_per_m2": 1.74, "shortest_distance_across_A": 1.84, "interface_dipole_eV": 1.49, "alignment": "staggered (type II), with the lower conduction edge in InF₃ and the higher valence edge in ScAlO₃"}, "standard_errors": {}, "definitions": {"valence_offset_eV": "The film's valence edge less the substrate's.", "conduction_offset_eV": "The film's conduction edge less the substrate's.", "work_of_separation_J_per_m2": "The energy to part the interface into two relaxed slabs, with the film still strained.", "shortest_distance_across_A": "The shortest distance between an atom of the substrate and one of the film.", "interface_dipole_eV": "How far joining raises the film's levels against the substrate's, from where a common vacuum level puts them."}, "search": ["the learned potential PET-MAD, with D3's dispersion, relaxed 64 placings of 2 pairs of endings, and has a work of separation of 1.81 J/m² for this one", "ScAlO₃ ends, before relaxing and in one cell of its face, in Sc, O₂ at 0.4 Å, O at 0.8 Å, Al₂ at 1.4 Å (the cut goes through a plane of ScO₄, and leaves it partly filled, with O₂)", "InF₃(0001) is made neutral by a partly filled outer plane, and ends, before relaxing and in 2 cells of its face, in In, F₆ at 1.2 Å, In₂ at 2.5 Å"], "other_endings": ["in the same DFT with ScAlO₃ ending in O₂, ScO at 0.6 Å, Al₂ at 1.2 Å, ScO at 1.9 Å (the cut goes through a plane of ScO₃, and leaves it partly filled, with O₂), which ranks 0.83 J/m² behind: valence offset −2.39 eV, conduction offset −2.49 eV, dipole +0.27 eV and work of separation 0.92 J/m², with a bare ionisation energy of 8.46 eV for ScAlO₃ and F–Al nearest across (its joined cell's furthest atom, of In, moved 1.31 Å; less sure, for a rearranged joined cell and a rearranged bare slab)"], "bonding": "shortest distance across 1.84 Å (F–Al, the film's atom first); contacts within 1.17 times their covalent radii and 0.7 Å of both atoms' shortest: F–Al 6.9 per nm² at 1.84–2.08 Å, F–Sc 9.1 per nm² at 2.03–2.39 Å, In–O 9.1 per nm² at 2.09–2.28 Å", "structure": {"cell_A": [[4.926, 0.0, 0.0], [0.0, 8.882, 0.0], [0.0, 0.0, 51.2]], "symbols": "Sc O O O Al Al O Sc O O O O Sc O Al Al O Sc O O O O Sc O Al Al O Sc O O O O Sc O Al Al O Sc O O O O Sc O Al Al O Sc O O O O Sc O Al Al O Sc O O O O Sc O Al Al O Sc O O O O Sc O Al Al O Sc O O O O Sc O Al Al O O O Sc In F F F F F F In In F F F F F F In In F F F F F F In In F F F F F F In In F F F F F F In In F F F F F F In In F F F F F F In In F F F F F F In", "substrate_atoms": 90, "positions_from_the_learned_potential_A": [[2.66, 1.88, 6.81], [2.22, 8.85, 6.63], [4.63, 1.8, 6.97], [3.27, 3.93, 7.25], [4.84, 3.37, 7.97], [2.44, 7.83, 8.0], [1.55, 2.37, 8.46], [0.15, 0.69, 8.7], [0.6, 4.91, 8.6], [3.3, 6.52, 8.8], [0.9, 7.66, 8.87], [3.11, 0.28, 9.09], [2.52, 4.58, 9.02], [4.04, 2.71, 9.47], [2.48, 1.86, 10.05], [4.9, 6.27, 9.78], [0.99, 0.88, 10.55], [2.35, 7.92, 10.76], [1.87, 3.46, 10.81], [3.97, 5.01, 10.91], [1.47, 6.07, 11.0], [4.33, 7.62, 11.15], [4.83, 3.15, 11.34], [3.42, 1.28, 11.53], [4.92, 0.33, 12.06], [2.46, 4.79, 12.0], [1.52, 8.27, 12.61], [0.1, 6.44, 12.8], [0.59, 1.92, 12.92], [3.4, 3.49, 13.08], [0.94, 4.53, 13.12], [3.05, 6.1, 13.28], [2.57, 1.57, 13.39], [3.98, 8.63, 13.59], [2.46, 7.68, 14.16], [0.0, 3.24, 14.16], [0.94, 6.73, 14.72], [2.36, 4.91, 14.92], [1.88, 0.38, 15.03], [3.98, 1.95, 15.19], [1.52, 2.99, 15.23], [4.34, 4.56, 15.39], [4.82, 0.04, 15.51], [3.4, 7.09, 15.7], [0.0, 6.14, 16.27], [2.46, 1.7, 16.27], [1.52, 5.19, 16.84], [0.1, 3.37, 17.03], [0.59, 7.73, 17.14], [3.4, 0.41, 17.3], [0.94, 1.46, 17.35], [3.05, 3.02, 17.51], [2.57, 7.38, 17.62], [3.98, 5.56, 17.81], [2.46, 4.61, 18.38], [0.0, 0.17, 18.38], [0.94, 3.66, 18.95], [2.36, 1.83, 19.14], [1.88, 6.19, 19.25], [3.98, 7.76, 19.41], [1.52, 8.8, 19.46], [4.34, 1.49, 19.62], [4.82, 5.85, 19.73], [3.4, 4.02, 19.92], [4.92, 3.08, 20.51], [2.46, 7.51, 20.5], [1.53, 2.14, 21.04], [0.1, 0.28, 21.22], [0.59, 4.66, 21.37], [3.41, 6.21, 21.52], [0.93, 7.26, 21.56], [3.06, 8.84, 21.71], [2.57, 4.31, 21.85], [3.98, 2.51, 22.06], [2.47, 1.56, 22.58], [4.91, 5.97, 22.61], [0.95, 0.58, 23.05], [2.32, 7.68, 23.36], [1.85, 3.15, 23.49], [3.93, 4.69, 23.66], [1.51, 5.76, 23.71], [4.3, 7.35, 23.83], [4.81, 2.81, 24.04], [3.39, 0.97, 24.14], [0.04, 0.11, 24.59], [2.43, 4.43, 24.76], [1.49, 8.05, 25.21], [0.62, 1.61, 25.41], [3.03, 3.18, 25.97], [2.44, 1.08, 26.02], [2.69, 6.27, 43.56], [3.67, 4.4, 44.4], [0.84, 1.97, 44.4], [1.3, 4.84, 44.06], [1.66, 7.96, 44.3], [4.16, 7.27, 44.57], [3.34, 1.26, 44.49], [2.42, 3.01, 43.6], [4.93, 0.17, 43.72], [1.32, 3.49, 41.86], [3.62, 5.22, 41.97], [3.61, 2.06, 42.09], [3.67, 8.18, 42.2], [1.16, 0.66, 42.04], [1.27, 6.56, 41.99], [0.42, 5.06, 40.82], [2.83, 0.63, 40.77], [2.06, 2.08, 39.54], [4.51, 0.68, 39.55], [4.57, 3.59, 39.56], [4.52, 6.52, 39.54], [2.04, 5.12, 39.55], [2.11, 8.03, 39.56], [0.4, 2.12, 38.29], [2.86, 6.56, 38.29], [3.68, 2.15, 37.04], [1.22, 3.55, 37.04], [1.15, 0.64, 37.03], [1.22, 6.6, 37.04], [3.69, 7.99, 37.04], [3.62, 5.08, 37.03], [2.86, 3.6, 35.78], [0.4, 8.04, 35.78], [4.52, 0.6, 34.52], [2.04, 8.08, 34.53], [2.11, 2.11, 34.54], [2.06, 5.04, 34.52], [4.51, 3.64, 34.53], [4.57, 6.55, 34.54], [2.86, 0.63, 33.27], [0.4, 5.08, 33.27], [1.22, 0.67, 32.01], [3.69, 2.07, 32.02], [3.62, 8.05, 32.01], [3.68, 5.12, 32.01], [1.22, 6.51, 32.02], [1.15, 3.6, 32.01], [0.44, 2.15, 30.79], [2.83, 6.53, 30.77], [2.12, 7.81, 29.32], [4.63, 6.68, 29.78], [4.47, 0.54, 29.87], [4.75, 3.5, 29.26], [2.15, 2.38, 29.61], [2.49, 5.09, 29.12], [0.16, 8.15, 28.43], [3.09, 3.43, 28.06], [4.06, 8.31, 26.3], [1.34, 0.69, 27.68], [0.49, 6.33, 27.47], [0.77, 4.31, 25.66], [3.04, 5.71, 25.93], [3.68, 1.43, 27.66], [0.16, 6.32, 25.47]], "relaxed_positions_A": [[2.66, 1.88, 6.81], [2.22, 8.85, 6.63], [4.63, 1.8, 6.97], [3.27, 3.93, 7.25], [4.84, 3.37, 7.97], [2.44, 7.83, 8.0], [1.55, 2.37, 8.46], [0.15, 0.69, 8.7], [0.6, 4.91, 8.6], [3.3, 6.52, 8.8], [0.9, 7.66, 8.87], [3.11, 0.28, 9.09], [2.52, 4.58, 9.02], [4.04, 2.71, 9.47], [2.48, 1.86, 10.05], [4.9, 6.27, 9.78], [0.99, 0.88, 10.55], [2.35, 7.92, 10.76], [1.87, 3.46, 10.81], [3.97, 5.01, 10.91], [1.47, 6.07, 11.0], [4.33, 7.62, 11.15], [4.83, 3.15, 11.34], [3.42, 1.28, 11.53], [4.92, 0.33, 12.06], [2.46, 4.79, 12.0], [1.52, 8.27, 12.61], [0.1, 6.44, 12.8], [0.59, 1.92, 12.92], [3.4, 3.49, 13.08], [0.94, 4.53, 13.12], [3.05, 6.1, 13.28], [2.57, 1.57, 13.39], [3.98, 8.63, 13.59], [2.46, 7.68, 14.16], [0.0, 3.24, 14.16], [0.94, 6.73, 14.72], [2.36, 4.91, 14.92], [1.88, 0.38, 15.03], [3.98, 1.95, 15.19], [1.52, 2.99, 15.23], [4.34, 4.56, 15.39], [4.82, 0.04, 15.51], [3.4, 7.09, 15.7], [0.0, 6.14, 16.27], [2.46, 1.7, 16.27], [1.52, 5.19, 16.84], [0.1, 3.37, 17.03], [0.59, 7.73, 17.14], [3.4, 0.41, 17.3], [0.94, 1.46, 17.35], [3.05, 3.02, 17.51], [2.57, 7.38, 17.62], [3.98, 5.56, 17.81], [2.46, 4.61, 18.38], [0.0, 0.17, 18.38], [0.94, 3.66, 18.95], [2.36, 1.83, 19.14], [1.88, 6.19, 19.25], [3.98, 7.76, 19.41], [1.52, 8.8, 19.46], [4.34, 1.49, 19.62], [4.82, 5.85, 19.73], [3.4, 4.02, 19.92], [4.92, 3.08, 20.51], [2.46, 7.5, 20.5], [1.54, 2.14, 21.04], [0.1, 0.28, 21.21], [0.58, 4.66, 21.38], [3.4, 6.21, 21.54], [0.93, 7.25, 21.57], [3.06, 8.83, 21.72], [2.57, 4.29, 21.85], [3.98, 2.51, 22.06], [2.46, 1.55, 22.58], [4.91, 5.96, 22.61], [0.95, 0.57, 23.05], [2.33, 7.67, 23.35], [1.85, 3.14, 23.49], [3.94, 4.68, 23.68], [1.51, 5.75, 23.72], [4.3, 7.33, 23.84], [4.8, 2.79, 24.05], [3.38, 0.94, 24.14], [0.04, 0.08, 24.58], [2.43, 4.41, 24.77], [1.48, 8.03, 25.22], [0.6, 1.58, 25.41], [3.04, 3.14, 25.96], [2.42, 1.04, 26.02], [2.69, 6.28, 43.53], [3.67, 4.41, 44.37], [0.84, 1.98, 44.37], [1.31, 4.85, 44.03], [1.66, 7.97, 44.27], [4.17, 7.28, 44.54], [3.34, 1.27, 44.47], [2.42, 3.02, 43.57], [4.93, 0.19, 43.69], [1.33, 3.5, 41.83], [3.63, 5.23, 41.94], [3.61, 2.07, 42.07], [3.67, 8.19, 42.17], [1.17, 0.67, 42.01], [1.28, 6.57, 41.96], [0.42, 5.07, 40.79], [2.83, 0.64, 40.74], [2.06, 2.09, 39.51], [4.51, 0.69, 39.52], [4.58, 3.6, 39.53], [4.52, 6.53, 39.51], [2.05, 5.13, 39.52], [2.11, 8.04, 39.53], [0.4, 2.13, 38.27], [2.86, 6.57, 38.27], [3.68, 2.17, 37.01], [1.22, 3.56, 37.01], [1.15, 0.66, 37.01], [1.22, 6.61, 37.01], [3.69, 8.0, 37.01], [3.62, 5.1, 37.01], [2.86, 3.61, 35.76], [0.4, 8.05, 35.76], [4.52, 0.61, 34.49], [2.05, 8.09, 34.5], [2.11, 2.12, 34.51], [2.06, 5.05, 34.49], [4.51, 3.65, 34.5], [4.58, 6.56, 34.51], [2.86, 0.65, 33.25], [0.4, 5.09, 33.25], [1.22, 0.69, 31.99], [3.69, 2.08, 31.99], [3.62, 8.06, 31.99], [3.68, 5.13, 31.99], [1.22, 6.52, 31.99], [1.15, 3.62, 31.99], [0.45, 2.17, 30.74], [2.82, 6.54, 30.72], [2.09, 7.83, 29.28], [4.62, 6.73, 29.76], [4.48, 0.54, 29.89], [4.79, 3.5, 29.21], [2.2, 2.42, 29.63], [2.52, 5.08, 29.12], [0.12, 8.2, 28.37], [3.11, 3.41, 28.03], [4.05, 8.28, 26.31], [1.34, 0.76, 27.71], [0.5, 6.35, 27.47], [0.79, 4.28, 25.68], [3.04, 5.68, 25.96], [3.7, 1.39, 27.66], [0.16, 6.28, 25.48]], "largest_force_eV_per_A": 0.06}, "notes_on_the_results": {"warnings": ["ScAlO₃'s bare levels, and so the dipole, are those of its partly filled plane, and may be far from a real surface's. So may the line-up, where the crystals hardly bond.", "InF₃'s bare levels, and so the dipole, are those of its partly filled plane, and may be far from a real surface's. So may the line-up, where the crystals hardly bond.", "The joined cell has rearranged, moving an atom of F in InF₃ by 1.5 Å, and another search could end elsewhere.", "The crystals have begun to react or mix, and the values include that. These atoms have lost at least half of their shortest bonds to their own crystal, and are bonded to the other: 2 F of InF₃ (from In to Al).", "Alone, the slab of InF₃ has rearranged, moving an atom of In by 2.3 Å. Its bare levels are that slab's, and the work is measured against it.", "The calculated cell of InF₃ differs in shape from its measured one by over 5%, so the fit and the strains may not be the real crystal's."]}, "run_times": ["structure search with the learned potential PET-MAD and D3 (154 atoms): 937 s on 16 vCPUs (AMD EPYC).", "r²SCAN+rVV10 potentials and edges of a bulk crystal in our DFT code, 2 runs (8 to 20 atoms): 5 to 10 s each on 16 vCPUs (AMD EPYC).", "HSE06 band edges of a bulk crystal in our DFT code, 2 runs (8 to 20 atoms): 8 to 11 s each on 16 vCPUs (AMD EPYC, Intel Xeon).", "r²SCAN+rVV10 relaxation of a slab in our DFT code, 5 runs (64 to 154 atoms): 69 to 473 s each on 16 vCPUs (AMD EPYC, Intel Xeon).", "r²SCAN+rVV10 single point of a slab in our DFT code, 5 runs (64 to 154 atoms): 37 to 239 s each on 16 vCPUs (Intel Xeon)."]}